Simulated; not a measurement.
{"material": "amorphous SiO₂/largely crystalline HfO₂ with an oxide layer of 75% Ti and 25% Be", "family": "dipole layers between amorphous silica and largely crystalline hafnia", "design": {"dopant": "Ti", "codopant": "Be", "share": 25}, "added_cations_1e14_per_cm2": {"Be": 1.81, "Ti": 5.44}, "method": "Learned potentials made this structure. NEP89 quenched the two films, and PET-MAD relaxed them, and then, with every mass set to 25 u, melted the middle of the stack at 5000 K, held it at 3200 K for 4.5 ps, cooled it to 1400 K in 9 ps and then to 100 K, and relaxed it. r²SCAN at 500 eV (PAW, Γ point, dipole correction) then relaxed it for up to 12 steps, towards 0.12 eV/Å. Atoms tagged 0 stayed where the potentials put them, and those tagged 2 moved as one body. The undoped stacks' and crystalline oxides' values were calculated beforehand in the DFT code, with the same PAW files. A threshold shift is the vacuum step of a blank, which is the same stack with a layer of HfO₂, less this stack's.", "check_against_measurements": "This method missed its check: for six elements, differences between mean shifts were 0.32 V off, where 0.25 was allowed and predicting no change gives 0.44. That supports a large change's direction, and not its size. The other quantities are unchecked. No measured shift was compared for Be. Measured with Ti alone, in other stacks: about +0.25 V for 1 nm of its oxide (Maeng et al., Applied Physics Letters 96, 082905, 2010).", "limits": "There is no silicon channel, gate metal or fixed charge, and the layer was put at the interface by hand. The potentials have no explicit long-range electrostatics. PET-MAD's energies favour large dipoles more than r²SCAN's do, so it probably exaggerates differences between layers. The slab's free faces can set its gap. The melt's height is fixed by an assumed volume for each oxide, which the added thickness mostly repeats.", "note": "This is one small glass. Its step scatters from glass to glass by 0.6 to 1.2 V, depending on the layer, so only the mean of many is a prediction. A state's shares are as the DFT code divides it among the atoms, and another division would give other shares.", "zero_of_the_shifts": "The blank only adds HfO₂ to HfO₂, which should shift nothing, yet its vacuum step lies 0.26 ± 0.05 V from that of the stack with no layer, for an unknown cause. So the zero of these shifts is unsure by about that much, and those from the blank were mostly more negative than the measured ones. This layer's mean shift is negative from the blank and positive from the stack with no layer, so the calculation doesn't show which way it moves a threshold.", "threshold_shift_of_all_cells_V": {"mean": -0.066, "standard_error": 0.066, "cells": 126, "mean_from_the_stack_with_no_layer": 0.199}, "r2SCAN": {"vacuum_step_hafnia_less_silica_eV": -1.173, "slab_gap_eV": 2.545, "highest_filled_state_shares": {"O": 0.94, "Si": 0.0, "Hf": 0.06, "Be": 0.0, "Ti": 0.0}, "lowest_empty_state_shares": {"O": 0.21, "Si": 0.01, "Hf": 0.01, "Be": 0.0, "Ti": 0.77}, "threshold_shift_V": 0.027, "largest_force_left_eV_per_angstrom": 0.106, "dopants": {"Be": {"effective_coordination_number": 3.39, "oxygen_bond_angstrom": 1.598, "share_of_its_oxygens_on_Si": 0.29, "share_of_its_oxygens_on_Hf": 0.71}, "Ti": {"effective_coordination_number": 4.42, "oxygen_bond_angstrom": 1.886, "share_of_its_oxygens_on_Si": 0.38, "share_of_its_oxygens_on_Hf": 0.48}}, "Si_O_Si_bridges": 41, "oxygens_on_one_Si": 14, "O_O_bonds": 0}, "structure_from_the_learned_potentials": {"cell_angstrom": [10.5, 10.5, 29.0], "elements": "O O O O O O O O O Si O O Si Si O Si Si Si O O O O O O O Si O O O O O Si O O O O O O O O O O Si Si Si O Si O O O Si O O O Si Si O O Si Si Si O Si O Si Si O O Si O Si Si O Hf O O Hf Hf Hf O O Hf Hf O O O O Hf O O O O Hf Hf Hf Hf Hf O O O O Hf Hf O O O Hf O Hf O O O Hf Hf O O Hf O O Hf O Hf O O O Hf Hf O O O O O O Hf O O O O O O O O O O O O Be Ti Ti Ti O O O O O O O O Ti O O Ti Be O Ti O", "tags": "0110111011010100010100100010011100100001110011011111110100010000010011112111221212211112112211111122211222221222112122222212122111112212221211111111111111111111111111", "positions_angstrom": [[2.528, 2.356, 8.001], [3.384, 9.149, 10.181], [0.984, 9.62, 10.062], [9.384, 2.866, 5.728], [3.613, 2.678, 13.142], [4.769, 7.255, 14.97], [1.18, 1.26, 12.703], [5.701, 1.542, 8.386], [5.215, 1.951, 11.099], [2.002, 8.366, 9.962], [9.777, 0.232, 5.997], [9.548, 8.172, 10.543], [1.121, 2.605, 8.774], [0.88, 2.441, 11.638], [4.651, 5.591, 5.458], [5.046, 5.304, 8.612], [5.757, 1.38, 6.773], [9.873, 9.637, 9.983], [10.267, 6.33, 7.813], [9.816, 2.78, 11.409], [6.161, 8.542, 8.115], [0.676, 4.146, 8.618], [3.416, 0.3, 15.423], [8.3, 8.687, 6.446], [2.06, 7.514, 8.598], [2.782, 2.344, 6.382], [3.96, 0.087, 12.38], [6.246, 7.569, 5.672], [6.214, 5.723, 7.58], [9.149, 0.311, 10.8], [1.403, 1.96, 10.197], [8.733, 6.807, 10.786], [2.756, 3.814, 5.694], [6.211, 10.37, 6.298], [7.56, 2.334, 10.06], [10.495, 1.789, 7.933], [9.468, 9.701, 8.452], [2.093, 6.323, 6.289], [4.251, 1.66, 6.16], [5.755, 8.947, 10.798], [1.661, 3.837, 11.942], [7.3, 7.025, 10.095], [6.706, 8.83, 6.618], [8.045, 3.649, 6.314], [4.305, 9.196, 11.499], [5.347, 4.683, 14.975], [3.29, 5.213, 6.276], [9.37, 9.222, 13.998], [1.757, 7.226, 11.119], [4.856, 6.66, 9.516], [4.702, 1.596, 12.602], [5.519, 3.998, 9.469], [7.811, 1.735, 12.624], [8.827, 6.753, 12.411], [1.117, 7.121, 7.327], [8.56, 1.773, 11.211], [1.428, 1.684, 5.733], [7.371, 4.934, 5.486], [9.78, 4.975, 8.579], [2.559, 3.919, 13.302], [6.162, 5.963, 5.975], [6.855, 2.518, 6.338], [9.676, 9.382, 6.881], [8.59, 4.231, 7.754], [10.389, 1.69, 6.301], [6.007, 7.84, 9.588], [3.717, 4.89, 7.807], [0.492, 8.458, 6.636], [8.816, 7.333, 16.473], [9.33, 5.474, 10.063], [5.97, 2.453, 9.726], [5.691, 7.58, 16.23], [3.562, 9.079, 23.542], [5.385, 2.22, 19.471], [0.029, 5.321, 19.801], [9.684, 8.731, 16.566], [1.813, 2.678, 23.112], [1.814, 7.927, 23.11], [0.094, 2.272, 16.694], [7.065, 6.638, 23.478], [3.462, 2.585, 19.666], [3.562, 5.263, 22.011], [5.314, 7.926, 23.11], [3.681, 0.012, 19.908], [1.929, 1.913, 17.352], [10.434, 4.265, 16.385], [9.331, 0.75, 17.271], [0.067, 0.014, 22.011], [1.851, 10.069, 17.928], [10.016, 2.721, 18.626], [0.061, 3.829, 23.535], [5.312, 9.394, 21.722], [2.11, 1.201, 19.338], [5.206, 9.464, 18.956], [5.219, 6.246, 19.33], [1.987, 10.484, 13.953], [6.103, 4.244, 16.701], [7.274, 5.535, 19.887], [0.064, 6.64, 23.478], [3.565, 1.389, 23.484], [1.814, 4.143, 21.72], [8.783, 0.972, 19.248], [5.482, 0.593, 15.861], [8.816, 9.398, 21.718], [1.816, 1.416, 21.53], [8.817, 6.668, 21.524], [8.813, 2.676, 23.105], [0.064, 9.081, 23.536], [8.739, 4.334, 18.893], [7.061, 3.827, 23.531], [5.31, 1.415, 21.524], [7.065, 1.388, 23.475], [8.534, 7.63, 19.678], [1.627, 6.537, 19.429], [5.313, 6.666, 21.526], [6.812, 0.248, 19.858], [5.312, 2.677, 23.105], [8.813, 4.146, 21.717], [8.819, 1.418, 21.522], [0.063, 5.262, 22.01], [1.816, 6.665, 21.527], [7.064, 0.011, 22.009], [0.191, 0.381, 19.872], [3.564, 3.83, 23.538], [9.288, 1.671, 14.983], [7.062, 5.263, 22.01], [3.564, 0.012, 22.016], [1.311, 7.474, 17.731], [5.199, 0.978, 17.852], [7.311, 7.575, 15.966], [3.397, 5.506, 19.893], [7.528, 2.717, 19.347], [1.816, 9.391, 21.718], [8.815, 7.93, 23.106], [4.018, 7.874, 19.122], [3.563, 6.638, 23.482], [0.064, 1.388, 23.482], [5.311, 4.144, 21.716], [0.23, 8.043, 19.864], [7.064, 9.079, 23.535], [7.97, 4.498, 17.123], [5.324, 4.053, 18.524], [8.873, 9.388, 18.876], [6.591, 2.386, 15.934], [8.736, 3.983, 14.148], [9.534, 6.574, 15.197], [4.564, 5.822, 14.436], [9.962, 7.588, 13.599], [2.32, 7.063, 12.807], [7.775, 2.428, 14.32], [5.535, 6.337, 17.302], [3.323, 5.401, 13.4], [1.458, 3.69, 14.476], [0.786, 6.135, 13.544], [5.667, 1.36, 13.862], [3.88, 8.037, 12.532], [6.568, 8.007, 19.443], [7.318, 10.349, 15.45], [9.067, 10.312, 15.535], [1.388, 8.592, 13.516], [5.363, 9.08, 16.874], [10.335, 4.762, 14.702], [2.171, 0.456, 16.605], [0.887, 0.393, 15.528], [0.365, 8.984, 18.231], [8.946, 6.684, 17.955]]}, "structure_after_r2SCAN": {"cell_angstrom": [10.5, 10.5, 29.0], "elements": "O O O O O O O O O Si O O Si Si O Si Si Si O O O O O O O Si O O O O O Si O O O O O O O O O O Si Si Si O Si O O O Si O O O Si Si O O Si Si Si O Si O Si Si O O Si O Si Si O Hf O O Hf Hf Hf O O Hf Hf O O O O Hf O O O O Hf Hf Hf Hf Hf O O O O Hf Hf O O O Hf O Hf O O O Hf Hf O O Hf O O Hf O Hf O O O Hf Hf O O O O O O Hf O O O O O O O O O O O O Be Ti Ti Ti O O O O O O O O Ti O O Ti Be O Ti O", "tags": "0110111011010100010100100010011100100001110011011111110100010000010011112111221212211112112211111122211222221222112122222212122111112212221211111111111111111111111111", "positions_angstrom": [[2.528, 2.356, 8.001], [3.376, 9.097, 10.156], [0.96, 9.557, 10.109], [9.384, 2.866, 5.728], [3.626, 2.577, 13.134], [4.793, 7.027, 14.852], [1.164, 1.168, 12.669], [5.701, 1.542, 8.386], [5.223, 1.92, 11.08], [1.989, 8.316, 9.982], [9.777, 0.232, 5.997], [9.498, 8.135, 10.542], [1.121, 2.605, 8.774], [0.877, 2.359, 11.618], [4.651, 5.591, 5.458], [5.046, 5.304, 8.612], [5.757, 1.38, 6.773], [9.853, 9.596, 9.989], [10.267, 6.33, 7.813], [9.817, 2.729, 11.406], [6.161, 8.542, 8.115], [0.676, 4.146, 8.618], [3.389, 0.1, 15.357], [8.3, 8.687, 6.446], [2.06, 7.514, 8.598], [2.782, 2.344, 6.382], [3.919, 0.035, 12.309], [6.246, 7.569, 5.672], [6.214, 5.723, 7.58], [9.128, 0.271, 10.802], [1.385, 1.895, 10.168], [8.702, 6.758, 10.776], [2.756, 3.814, 5.694], [6.211, 10.37, 6.298], [7.568, 2.325, 10.041], [10.495, 1.789, 7.933], [9.468, 9.701, 8.452], [2.093, 6.323, 6.289], [4.251, 1.66, 6.16], [5.753, 8.931, 10.781], [1.688, 3.74, 11.904], [7.273, 6.978, 10.084], [6.706, 8.83, 6.618], [8.045, 3.649, 6.314], [4.296, 9.143, 11.47], [5.444, 4.458, 14.805], [3.29, 5.213, 6.276], [9.39, 9.068, 13.922], [1.757, 7.158, 11.116], [4.84, 6.658, 9.509], [4.704, 1.508, 12.564], [5.527, 3.997, 9.466], [7.769, 1.696, 12.583], [8.808, 6.632, 12.388], [1.117, 7.121, 7.327], [8.552, 1.742, 11.191], [1.428, 1.684, 5.733], [7.371, 4.934, 5.486], [9.78, 4.975, 8.579], [2.576, 3.815, 13.264], [6.162, 5.963, 5.975], [6.855, 2.518, 6.338], [9.676, 9.382, 6.881], [8.59, 4.231, 7.754], [10.389, 1.69, 6.301], [6.002, 7.824, 9.578], [3.717, 4.89, 7.807], [0.492, 8.458, 6.636], [8.793, 7.129, 16.399], [9.316, 5.441, 10.055], [5.977, 2.449, 9.722], [5.691, 7.337, 16.127], [3.52, 8.768, 23.434], [5.365, 1.945, 19.38], [-0.005, 5.046, 19.695], [9.64, 8.534, 16.488], [1.772, 2.367, 23.004], [1.772, 7.616, 23.002], [0.068, 2.062, 16.642], [7.023, 6.327, 23.371], [3.443, 2.284, 19.602], [3.521, 4.952, 21.904], [5.272, 7.616, 23.003], [3.628, -0.301, 19.803], [1.9, 1.687, 17.285], [10.442, 4.072, 16.366], [9.33, 0.507, 17.189], [0.025, -0.297, 21.903], [1.816, 9.821, 17.802], [9.977, 2.464, 18.558], [0.019, 3.518, 23.428], [5.27, 9.083, 21.614], [2.08, 0.927, 19.248], [5.159, 9.172, 18.859], [5.176, 5.949, 19.228], [1.978, 10.354, 13.886], [6.069, 4.02, 16.6], [7.231, 5.241, 19.782], [0.022, 6.328, 23.37], [3.523, 1.078, 23.376], [1.772, 3.832, 21.612], [8.745, 0.698, 19.157], [5.46, 0.368, 15.788], [8.774, 9.087, 21.61], [1.774, 1.105, 21.422], [8.775, 6.358, 21.416], [8.772, 2.365, 22.997], [0.022, 8.77, 23.428], [8.7, 4.075, 18.796], [7.019, 3.516, 23.424], [5.268, 1.104, 21.416], [7.023, 1.077, 23.367], [8.496, 7.378, 19.596], [1.591, 6.272, 19.322], [5.272, 6.355, 21.419], [6.766, -0.026, 19.75], [5.27, 2.366, 22.998], [8.771, 3.835, 21.609], [8.777, 1.107, 21.414], [0.021, 4.952, 21.902], [1.774, 6.354, 21.419], [7.022, -0.3, 21.902], [0.157, 0.09, 19.764], [3.522, 3.519, 23.43], [9.213, 1.507, 14.948], [7.021, 4.952, 21.902], [3.522, -0.299, 21.908], [1.235, 7.213, 17.618], [5.149, 0.712, 17.765], [7.303, 7.334, 15.852], [3.35, 5.222, 19.787], [7.494, 2.445, 19.244], [1.774, 9.08, 21.61], [8.773, 7.618, 22.999], [3.98, 7.575, 18.99], [3.521, 6.327, 23.374], [0.022, 1.077, 23.374], [5.269, 3.833, 21.608], [0.204, 7.78, 19.773], [7.022, 8.768, 23.427], [7.934, 4.23, 17.022], [5.277, 3.794, 18.419], [8.826, 9.125, 18.787], [6.562, 2.153, 15.889], [8.767, 3.863, 14.126], [9.562, 6.397, 15.144], [4.638, 5.606, 14.306], [9.983, 7.428, 13.552], [2.356, 6.958, 12.795], [7.749, 2.343, 14.289], [5.528, 6.088, 17.192], [3.356, 5.278, 13.337], [1.496, 3.58, 14.447], [0.82, 6.01, 13.504], [5.653, 1.172, 13.808], [3.882, 7.986, 12.506], [6.529, 7.728, 19.364], [7.282, 10.092, 15.383], [9.03, 10.123, 15.453], [1.399, 8.456, 13.51], [5.346, 8.816, 16.785], [10.363, 4.612, 14.694], [2.133, 0.25, 16.515], [0.857, 0.251, 15.435], [0.337, 8.735, 18.143], [8.898, 6.448, 17.864]]}, "run_times": ["melt and quench of 2 cells with the learned potential PET-MAD, 64 runs (166 atoms): 2,324 to 5,666 s each on 4 vCPUs (AMD EPYC, Intel Xeon).", "r²SCAN relaxation, 128 runs (166 atoms): 115 to 806 s each on 16 vCPUs (AMD EPYC, Intel Xeon).", "HSE06 single point, 4 runs (166 atoms): 637 to 804 s each on 16 vCPUs (AMD EPYC, Intel Xeon)."]}